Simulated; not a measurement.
{"fragment": "C2H4", "formula": "C2H4", "face": "PtSi(011)", "about": "Part of a network of reactions for the thermal atomic layer deposition of PtSi on itself. The slab was cut from the crystal at rev-vdW-DF2's lattice (a = 5.657, b = 3.626, c = 5.967 Å), and is 8.2 Å thick, with its lowest 50% of atoms held and Si outermost. In rev-vdW-DF2 it had the lowest surface energy of 37 endings of 9 low-index faces that aren't polar, each in its smallest cell, at chemical potentials midway between those of the film's equilibria with its two neighbouring solids. In rev-vdW-DF2's tests of this slab with Cl, CO and an adatom, a finer k-mesh than the energies' moved an energy of adsorption by up to 0.02 eV (1.4%), and more held layers by 0.11 eV (9.7%), where the percentages are of those energies' mean size.", "method": "Plane-wave PAW DFT. rev-vdW-DF2 made the structures and vibrations, from starts that learned potentials proposed, and r²SCAN+rVV10, optB88-vdW and RPBE are single points on those structures. optB88-vdW is close kin to rev-vdW-DF2, so their agreement shows little, and RPBE has no dispersion, so it binds large fragments too weakly. A star marks what is adsorbed. Each fragment is alone in its cell on a clean face, where a film that grows is crowded and rough. Energies are electronic, with no zero-point energy unless they say so. The slab is Pt48Si48, with its lowest 48 atoms held, in a cell of 1.58 nm² by 22.5 Å, with a dipole correction. Its k-mesh is 2×2 shifted for structures and 2×2 shifted for energies, which are extrapolated from a Gaussian smearing of 0.2 eV. Each energy had a search for lower electronic states. rev-vdW-DF2's also tested for a magnet, and the other methods have spin only where it found one. Free molecules and solids were relaxed in rev-vdW-DF2 too, in cells and meshes of their own, and each method has one cutoff for them and the slab. Atoms count as bonded within 1.22 times the sum of their covalent radii plus 0.1 Å, and hollows of different stacking aren't told apart. Wavenumbers are with the slab held still, so by the reduced mass the stretch of a bond to one of its atoms is too low, by up to about half where that atom is much the lighter.", "search": "The learned potential PET-MAD relaxed 40 starts, which were made by docking it at random sites. It then tried 16 changes to the lowest. Another learned potential relaxed 96 more starts. DFT relaxed 2 of the proposed structures.", "known_errors": ["Against 9 binding energies of H, O and small molecules on Ru, Rh and Ir, derived from measurements, the mean absolute error was 0.33 eV (29% of the mean size) in rev-vdW-DF2, 0.49 (43%) in r²SCAN+rVV10, 0.33 (29%) in optB88-vdW and 0.29 (25%) in RPBE. In rev-vdW-DF2, all of them were too strong. RPBE's error is mostly that of NH₃ and two alkanes, which it binds too weakly or not at all. In rev-vdW-DF2, 7 differences between them of over 0.2 eV (0.61 on average) were 25% off, and 100% had the right sign. So rev-vdW-DF2 missed our pass mark (0.2 eV and 25%, with differences under 50% off and 85% right in sign). Trends between faces are barely tested. No measured case had a halogen, a precursor or a large ligand, or was on Mo or a compound.", "A random 75 early fragments were searched again, about three times as hard and from another seed. In rev-vdW-DF2 that found a state over 0.1 eV lower (3% of a mean formation energy) in 6 of them, by at most 0.8 eV. The larger ones among them had had about 50 to 65 starts on PET-MAD, where later ones have 112."], "adsorption_energy_eV": {"reaction": "C2H4(g) → C2H4*", "rev-vdW-DF2": -1.8, "r²SCAN+rVV10": -2.14, "optB88-vdW": -1.76, "RPBE": -1.32, "range": "0.82 eV, 47% of their mean size (0.38 eV without RPBE)", "signs": "agree"}, "formation_energy_eV": {"reaction": "2 CH4(g) → C2H4* + 2 H2(g)", "rev-vdW-DF2": 0.55, "r²SCAN+rVV10": 0.48, "optB88-vdW": 0.55, "RPBE": 1.11, "range": "0.63 eV, 94% of their mean size (0.07 eV without RPBE)", "signs": "agree"}, "desorption": {"about": "Whole, by detailed balance with an ideal gas, assuming that every collision sticks with no barrier, on 15 sites a nm². It may react sooner. The adsorbate's atoms vibrate harmonically on a rigid slab, with imaginary modes and those under 50 cm⁻¹ raised to that, which understates the entropy of what is loosely bound.", "°C": [200, 300, 400], "rev-vdW-DF2_zero_point_change_on_adsorbing_eV": 0.07, "free_energy_of_adsorption_at_10_Pa_eV": {"rev-vdW-DF2": [-0.51, -0.25, 0.0], "r²SCAN+rVV10": [-0.85, -0.59, -0.34], "optB88-vdW": [-0.48, -0.22, 0.04], "RPBE": [-0.03, 0.23, 0.48]}, "log10_rate_constant_per_s": {"rev-vdW-DF2": [-1.3, 1.9, 4.1], "r²SCAN+rVV10": [-4.9, -1.1, 1.6], "optB88-vdW": [-0.9, 2.2, 4.4], "RPBE": [3.8, 6.1, 7.7], "range": [8.7, 7.2, 6.1], "range_without_RPBE": [4.0, 3.3, 2.8]}}, "in_rev-vdW-DF2": {"bonded": "C to 1 Si (×2)", "bonds_to_the_slab_Å": {"C1–Si(s)": [1.94], "C4–Si(s)": [1.94]}, "own_bonds_Å": {"C1–H2": 1.1, "C1–H3": 1.1, "C1–C4": 1.56, "C4–H5": 1.1, "C4–H6": 1.1}, "bader_charge_e": -1.12, "bader_charges_e": {"C1": -0.61, "H2": 0.03, "H3": 0.03, "C4": -0.61, "H5": 0.03, "H6": 0.03}, "work_function_eV": {"clean": 5.07, "with_it": 4.74}, "largest_move_of_a_slab_atom_Å": 0.23, "wavenumbers_cm-1": "122 158 268 469 559 644 727 888 1013 1046 1157 1197 1380 1386 2937 2946 2983 3000", "poses_and_their_eV_above_it_on_the_structures_mesh": [["C to 1 Si (×2)", 0.0], ["C to 1 Pt; C to 1 Si", 0.82]], "structure_Å": "C1 0.00 0.00 1.73; H2 0.06 -0.80 2.48; H3 -0.84 0.65 2.00; C4 1.33 0.82 1.72; H5 1.27 1.64 2.45; H6 2.18 0.18 2.02; Si(s) -0.41 -0.76 -0.01; Si(s) 1.76 1.56 -0.02"}, "run_times": ["a search for a fragment's poses with the learned potential PET-MAD (102 atoms): 380 s on 16 vCPUs (Intel Xeon).", "relaxations with a learned potential, and not DFT (102 atoms): 12 s on one shared H100.", "rev-vdW-DF2 relaxation of a slab, 3 runs (96 to 102 atoms): 43 to 139 s each on 16 vCPUs (AMD EPYC).", "rev-vdW-DF2 single point on a slab, with a search for lower electronic states, 3 runs (96 to 102 atoms): 43 to 993 s each on 16 vCPUs (AMD EPYC, Intel Xeon).", "r²SCAN+rVV10 single point on a slab, with a search for lower electronic states, 2 runs (96 to 102 atoms): 169 to 204 s each on 16 vCPUs (AMD EPYC).", "optB88-vdW single point on a slab, with a search for lower electronic states, 2 runs (96 to 102 atoms): 36 to 54 s each on 16 vCPUs (AMD EPYC).", "RPBE single point on a slab, with a search for lower electronic states, 2 runs (96 to 102 atoms): 36 to 59 s each on 16 vCPUs (AMD EPYC).", "rev-vdW-DF2 force constants of an adsorbate by finite differences in the DFT code (102 atoms): 3,228 s on 16 vCPUs (Intel Xeon)."]}